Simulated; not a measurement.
{"formula": "GaN", "space_group": "P6_3mc", "property": "the optical frequencies, with the atoms that move in each", "method": {"name": "lattice dynamics at Γ, starting from the crystal as relaxed in revPBE", "program": "our DFT code", "run_in": "revPBE", "as_run": ["Our DFT code calculated the vibrations at Γ by perturbation theory in revPBE, for the relaxed crystal."], "in_general": "The harmonic frequencies at the zone centre of the primitive cell are calculated in the ground state's own method and magnetic order, for a metal or an insulator. They leave out the longitudinal shift, anharmonicity and the rest of the zone, so they can't show that a crystal is stable. Against 15 or more crystals' measurements, r²SCAN's and HSE06's highest frequency was typically 2 or 3% off, more if soft. Our DFT code gives the force constants, or VASP the forces on displaced atoms, from which our own scripts take them. The scripts impose the crystal's symmetry and the acoustic sum rule, and find the modes."}, "notes": ["Our DFT code calculated the vibrations at Γ by perturbation theory in revPBE, for the relaxed crystal."], "structure": {"cell": {"a": 3.237, "c": 5.271}, "sites": [["Ga", "2b", "1/3", "2/3", 0], ["N", "2b", "1/3", "2/3", 0.3769]], "relaxed_in": "revPBE", "starting_structure": "a calculated one from the Materials Project"}, "values": {"lowest_optical_vibration_at_Γ_in_cm⁻¹": 135, "highest_vibration_at_Γ_without_the_longitudinal_shift_in_cm⁻¹": 646}, "notes_on_the_results": {"notes": ["Optical vibrations at Γ in cm⁻¹, each with the element that has the largest share of its kinetic energy: 135 (×2, 89% Ga), 314 (100% Ga), 491 (83% N), 515 (×2, 83% N), 522 (×2, 89% N), 646 (100% N). In a polar crystal these are the transverse frequencies.", "Each element's frequency in cm⁻¹, if one of its atoms moved in every primitive cell, all in step, with the other atoms held, as a root mean square over sites and directions: Ga 232 and N 508. That leaves out the forces between an atom and its own copies, the nearest 3.2 Å away, so an atom that moved alone could be far faster. The root mean square of all the frequencies at Γ, with the three acoustic ones as zero, is 395 cm⁻¹."]}, "run_times": {"this_calculation": ["Our DFT code, revPBE DFPT Γ-point phonons with their ground state (4 atoms, 405 k-points): 9 s on 4 vCPUs (Intel Xeon)."]}}